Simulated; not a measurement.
{"formula": "SnS", "space_group": "Pnma", "property": "relaxed structure and ground state", "method": {"name": "r²SCAN", "program": "dft", "spin_orbit_shift_from": {"band gap": "r²SCAN+SOC", "formation energy": "r²SCAN+SOC"}, "in_general": "The crystal is relaxed with density functional theory in a plane-wave PAW code, using r²SCAN, a meta-GGA functional, with spin. DFT starts from a learned potential's guess (PET-MAD or PET-OMat) where that lies near the starting structure, and from the starting structure too where the guess goes far. A few collinear magnetic orders are tried wherever a moment survives, and the relaxation keeps the starting symmetry unless such an order lowers it. All this is at 0 K, for perfectly ordered crystals, without zero-point energy, spin–orbit coupling, a Hubbard U or long-range dispersion forces."}, "values": {"volume_Å3_per_atom": 25.53, "density_g_per_cm3": 4.9, "formation_energy_eV_per_atom": -0.488, "cohesive_energy_eV_per_atom": 3.6, "band_gap_eV": 1.17, "least_direct_gap_eV": 1.49, "formation_energy_with_spin_orbit_eV_per_atom": -0.478, "band_gap_with_spin_orbit_eV": 1.15, "magnetic_order": "none"}, "structure": {"cell": {"a": 11.335, "b": 3.954, "c": 4.557}, "sites": [["Sn", "4c", 0.1207, 0.25, 0.1363], ["S", "4c", 0.3481, 0.25, 0.0126]], "relaxed_in": "r²SCAN", "starting_structure": "a measured one from the Crystallography Open Database", "before_relaxation": {"space_group": "Pnma", "cell": {"a": 11.2, "b": 3.987, "c": 4.334}, "sites": [["Sn", "4c", 0.1194, 0.25, 0.1198], ["S", "4c", 0.3508, 0.25, 0.0207]]}}, "measured": ["Measured at an unlisted temperature: a = 11.200 Å, b = 3.987 Å and c = 4.334 Å (Zeitschrift für Kristallographie 148, 295, 1978; COD 8104281). The relaxed volume is 5.5% larger. In the measured cell, the relaxed fractional coordinates put every atom within 0.08 Å of its measured place."], "notes_on_the_results": {"notes": ["Relaxed SnS: space group Pnma, 8 atoms in the primitive cell, 25.53 Å³ per atom, 4.90 g/cm³", "Neighbours: Sn has 3 S at 2.64 Å [SnS₃ trigonal pyramid]. S has 3 Sn at 2.64 Å. The shortest Sn–Sn distance is 3.60 Å.", "The strongest bonds, judged by their lengths, form layers, and the shortest contact between those is Sn–S at 3.48 Å.", "Formation energy: −0.488 eV per atom, from grey Sn (space group Fd-3m) and orthorhombic S₈ (space group Fddd).", "Magnetism: no moments survive from a start with parallel spins.", "Band gap (r²SCAN): 1.17 eV, indirect, from a point near k = (0, 0, 0.46) to a point near k = (0, 0.33, 0). The least direct gap is 1.49 eV, at a point near k = (0, 0.32, 0). Here k is in the reciprocal axes of the conventional cell.", "Band gap in r²SCAN, with spin–orbit coupling: 1.15 eV, against 1.17 eV without it. With it the least direct gap is 1.47 eV.", "In r²SCAN the coupling raises the formation energy by 0.010 eV per atom, to −0.478."]}, "run_times": {"this_calculation": ["r²SCAN single point, 2 runs (8 atoms): 6 s (32 k-points) and 32 s (50 k-points, spin-polarised) on 4 vCPUs (AMD EPYC).", "r²SCAN relaxation (8 atoms, 50 k-points, 9 steps): 57 s on 4 vCPUs (AMD EPYC).", "r²SCAN relaxation (8 atoms, 192 k-points, 8 steps): 45 s on 16 vCPUs (AMD EPYC).", "r²SCAN single point with band energies, 3 runs (8 atoms, 50 k-points): from 10 s (bands at 17 k-points) to 24 s (bands at 91 k-points) on 4 vCPUs (AMD EPYC), summing to 49 s.", "r²SCAN+SOC single point with band energies (8 atoms, 32 k-points, bands at 15 k-points): 66 s on 4 vCPUs (AMD EPYC).", "Together these used 26 vCPU-minutes."]}}